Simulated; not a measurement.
{"formula": "Na2LiVBr6", "space_group": "R3", "property": "relaxed structure and formation energy", "method": {"name": "r²SCAN+U+rVV10 (U = 1 eV on V)", "program": "dft", "known_error": "On oxides and halides with a U in our tests, it missed measured formation enthalpies by 0.03 eV per atom and volumes by 2% on average. Its competing phases and elements may have used any of our builds. Put on one zero, their energies agreed within 0.13 meV per atom in nine of ten, but about one magnetic run in fifty ended in another state."}, "notes": ["DFT took every step of the relaxation. No distortion of lower symmetry was looked for, except any that an order of spins or orbitals brings, so the crystal may be unstable against one.", "The hull is built from a list of measured and predicted phases of these elements, in the same method. Most of those were relaxed by a learned potential and then loosely by DFT, which in a few left the potential's cell as it was.", "The energies of the metals with a U, and of O₂, F₂ and Cl₂, each have a shift that is fitted to measured formation enthalpies.", "A label such as Na1 counts that element's sites, in the structure's order.", "The formation energy is relative to bcc Na, bcc Li, V's fitted energy and solid Br₂.", "Our list of phases has no other structure of this formula, so none was compared.", "In our tests on five chlorides and bromides, the gap in r²SCAN with a U was up to 1.5 eV too narrow.", "r²SCAN+U+rVV10 can choose the wrong magnetic order, or give one to a crystal that really has none."], "caution": "Some of these results are doubtful; see the notes after them.", "structure": {"cell": {"a": 7.023, "c": 18.125}, "sites": [["Na", "3a", 0, 0, 0], ["Na", "3a", 0, 0, 0.491], ["Li", "3a", 0, 0, 0.2061], ["V", "3a", 0, 0, 0.6954], ["Br", "9b", 0.0118, 0.3925, 0.4406], ["Br", "9b", 0.058, 0.705, 0.278]], "relaxed_in": "r²SCAN+U+rVV10 (U = 1 eV on V)", "before_relaxation": {"source": "a calculated one from the Alexandria database", "space_group": "R3", "cell": {"a": 7.137, "c": 18.51}, "sites": [["Na", "3a", 0, 0, 0], ["Na", "3a", 0, 0, 0.4901], ["Li", "3a", 0, 0, 0.2106], ["V", "3a", 0, 0, 0.6951], ["Br", "9b", 0.0159, 0.3992, 0.4395], ["Br", "9b", 0.0634, 0.7067, 0.2786]]}}, "values": {"formation_energy_eV_per_atom": -1.446, "energy_above_hull_meV_per_atom": 41, "band_gap_eV": 1.35, "gap_is_direct": false, "least_direct_gap_eV": 1.5, "density_g_per_cm3": 3.75, "volume_Å3_per_atom": 25.81, "magnetic_order": "ferromagnetic", "kind_of_order_is_decided_in_this_method": true, "net_moment_μB_per_formula_unit": 2.0, "dimensions_of_bonding": 3, "is_polar": true, "nearest_neighbours_Å": {"V–Br": 2.55, "Li–Br": 2.65, "Na–Br": 2.86}, "neighbours": {"Na1": "6 Br (3 at 2.86 and 3 at 2.97 Å) [NaBr₆ octahedron, angles 76 to 108°]", "Na2": "6 Br (3 at 2.87 and 3 at 3.02 Å) [NaBr₆ octahedron, angles 73 to 110°]", "Li": "6 Br (3 at 2.65 and 3 at 2.87 Å) [LiBr₆ octahedron, angles 85 to 98°]", "V": "6 Br (3 at 2.55 and 3 at 2.58 Å) [VBr₆ octahedron]", "Br1": "1 V at 2.55 Å, 2 Na at 2.87 and 2.97 Å and 1 Li at 2.87 Å", "Br2": "1 V at 2.58 Å, 1 Li at 2.65 Å and 2 Na at 2.86 and 3.02 Å"}, "shortest_distances_of_other_pairs_Å": {"Na–V": 3.71, "Na–Li": 3.74}, "lowest_mixture_of_other_formulas": [{"formula": "NaBr", "space_group": "Fm-3m", "share_of_atoms": 0.4, "formation_energy_eV_per_atom": -1.8, "structure_is_from": "the Materials Project"}, {"formula": "VBr3", "space_group": "P-1", "share_of_atoms": 0.4, "formation_energy_eV_per_atom": -1.048, "structure_is_by_analogy": true}, {"formula": "LiBr", "space_group": "Fm-3m", "share_of_atoms": 0.2, "formation_energy_eV_per_atom": -1.736, "structure_is_from": "the Materials Project"}], "energy_above_that_mixture_meV_per_atom": 41, "lower_form_from_a_second_start": {"space_group": "P1", "cell": {"a": 6.781, "b": 6.816, "c": 7.854, "alpha": 90.2, "beta": 115.54, "gamma": 119.81}, "sites": [["Na", "1a", 0, 0, 0], ["Na", "1a", 0.0114, 0.5056, 0.5137], ["Li", "1a", 0.3451, 0.6745, 0.0171], ["V", "1a", 0.6603, 0.3321, 0.9893], ["Br", "1a", 0.1251, 0.423, 0.2148], ["Br", "1a", 0.2117, 0.2685, 0.7735], ["Br", "1a", 0.5034, 0.946, 0.7735], ["Br", "1a", 0.5175, 0.0939, 0.2156], ["Br", "1a", 0.7937, 0.7015, 0.2152], ["Br", "1a", 0.8277, 0.5602, 0.7731]]}}, "notes_on_the_results": {"notes": ["Through its 6 Br, Na1 shares a face with 1 Li, edges with 3 V, and corners with 6 Na (Na–Br–Na 116 to 123°) and 3 Li. Through its 6 Br, Na2 shares a face with 1 V, edges with 3 Li, and corners with 6 Na (Na–Br–Na 116 to 123°) and 3 V. Through its 6 Br, Li shares a face with 1 Na, edges with 3 Na, and corners with 3 Na and 6 V. Through its 6 Br, V shares a face with 1 Na, edges with 3 Na, and corners with 3 Na and 6 Li.", "Started from a learned potential's guess instead, DFT relaxes the crystal into another form, with space group R3 and 27.30 Å³ per atom, which is 11 meV per atom lower, and which the energy above the hull doesn't count. That form is ferromagnetic, with moments of up to 1.86 μB within atomic spheres.", "That form is given in the lower symmetry that it has within 0.03 Å.", "Neighbours in that form: Na1 has 6 Br (3 at 2.86 and 3 at 2.87 Å) [NaBr₆ octahedron, angles 81 to 97°]. Na2 has 6 Br (4 at 2.90 and 2 at 2.91 Å) [NaBr₆ octahedron, angles 76 to 100°]. Li has 6 Br at 2.65 to 2.85 Å [LiBr₆ octahedron, angles 81 to 97°]. V has 6 Br at 2.55 to 2.59 Å [VBr₆ octahedron]. Br1, Br2, Br3, Br4, Br5 and Br6 have 1 V at 2.55 to 2.59 Å, 1 Li at 2.65 to 2.85 Å and 2 Na at 2.86 to 2.91 Å. The shortest Na–Li distance is 3.43 Å, Na–V 3.57 Å and Li–V 3.92 Å.", "The other values and the later notes are of the crystal, and not of that form.", "The spins lie 7.0 Å or more apart and hardly couple, so they would be paramagnetic at all but the lowest temperatures.", "Occupations of the d shells' natural orbitals, out of 1 for each spin, with U = 1 eV on V: V, majority 0.99 × 2, 0.31 × 2, 0.14 and minority 0.23 × 2, 0.09, 0.06 × 2.", "The electrons with a U may settle in several states, and this is the lowest that a search found in this cell.", "The band gap is indirect, from a point near k = (0, 0.54, 0.43) to Γ. Both edges of the gap belong to the majority spin. The least direct gap within one spin lies at the zone-boundary point k = (0.5, 0, 0.5). Here k is in the reciprocal axes of the conventional cell."]}, "run_times": {"relaxation_and_ground_state": ["The learned potential PET-OMat, first guess at the structure, which DFT may not use (10 atoms): 7 s on 4 vCPUs (AMD EPYC).", "r²SCAN+U+rVV10 single point (10 atoms, 50 k-points, spin-polarised): 2.3 min on 4 vCPUs (Intel Xeon).", "r²SCAN+U+rVV10 search for the lowest filling of the orbitals, 5 runs (10 atoms, spin-polarised, light settings): from 22 s (2×2×2 k-mesh) to 4.8 min (12 k-points) on 4 vCPUs (Intel Xeon), summing to 9.5 min.", "r²SCAN+U+rVV10 single point, 22 runs: from 8 s (10 atoms, 3×3×3 k-mesh, light settings) to 57 s (10 atoms, 50 k-points, spin-polarised) on 4 vCPUs (Intel Xeon), summing to 9.7 min.", "r²SCAN+U+rVV10 single point, 17 runs (spin-polarised): from 12 s (20 atoms, 16 k-points, light settings) to 2.9 min (40 atoms, 64 k-points) on 16 vCPUs (Intel Xeon), summing to 11 min.", "r²SCAN+U+rVV10 relaxation, 7 runs (10 atoms, spin-polarised): from 18 s (50 k-points, 6 steps) to 69 s (180 k-points, 2 steps) on 16 vCPUs (Intel Xeon), summing to 4.3 min.", "r²SCAN+U+rVV10 single point with band energies, 2 runs (10 atoms, 256 k-points, spin-polarised): 19 s (bands at 26 k-points) and 28 s (bands at 41 k-points) on 16 vCPUs (Intel Xeon).", "Together these used 5.7 vCPU-hours."]}}